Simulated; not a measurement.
{"formula": "Ti6Sn2ON", "space_group": "C2/m", "property": "electric field gradients and quadrupole couplings", "method": {"name": "r²SCAN", "program": "dft", "known_error": "In our tests on 74 crystals, none a known magnet or with a U, 83 quadrupole couplings lay typically 10% from the measured ones, but small ones can be far off, and in four salts with nearly degenerate d orbitals Fe's Mössbauer splittings were mostly 1.6 to 3 times too large."}, "notes": ["The gradients are for atoms at rest. Vzz is the tensor's principal value of largest size. A coupling is the size of eQVzz/h, for the isotope's tabulated quadrupole moment Q (Stone, IAEA, INDC(NDS)-0833, 2021). A site's number counts its element's sites in the structure's order.", "Spin–orbit coupling is left out, which can move the gradients at and beside Sn. In our tests it moved some heavy elements' by next to nothing, and Bi's in Bi₂Se₃ by over half.", "The gradients are those of the magnetic state, whose order, uneven filling of the orbitals or slight distortion can give a site a gradient or an asymmetry that the structure's symmetry forbids. Where it makes a site's atoms differ, the largest is given. An NQR line leaves out the hyperfine field of that order, which would split it."], "caution": "Some of these results are doubtful; see the notes after them.", "values": {"sites": {"Ti1": {"Vzz_1e21_V_per_m2": -6.54, "asymmetry": 0.63, "isotope": "49Ti", "quadrupole_coupling_size_MHz": 39.1, "highest_NQR_line_MHz": 8.02}, "Ti2": {"Vzz_1e21_V_per_m2": 2.96, "asymmetry": 0.69, "isotope": "49Ti", "quadrupole_coupling_size_MHz": 17.7, "highest_NQR_line_MHz": 3.59}, "Sn": {"Vzz_1e21_V_per_m2": 7.04, "asymmetry": 0.03}, "O": {"Vzz_1e21_V_per_m2": -2.5, "asymmetry": 0.41, "isotope": "17O", "quadrupole_coupling_size_MHz": 1.55, "highest_NQR_line_MHz": 0.449}, "N": {"Vzz_1e21_V_per_m2": -2.29, "asymmetry": 0.29, "Vzz_axis": "towards a neighbouring Ti", "isotope": "14N", "quadrupole_coupling_size_MHz": 1.13, "highest_NQR_line_MHz": 0.931}}}, "structure": {"cell": {"a": 10.288, "b": 5.655, "c": 6.571, "beta": 129.5}, "sites": [["Ti", "4i", 0.2513, 0, 0.1953], ["Ti", "8j", 0.0448, 0.2535, 0.2991], ["Sn", "4i", 0.2499, 0, 0.7801], ["O", "2a", 0, 0, 0], ["N", "2d", 0, 0.5, 0.5]], "relaxed_in": "r²SCAN", "starting_structure": "a calculated one from the Alexandria database"}, "ground_state": {"method": "r²SCAN", "program": "dft", "energy_above_hull_meV_per_atom": 57, "magnetic_order": "antiferromagnetic", "kind_of_order_is_decided_in_this_method": false}, "notes_on_the_results": {"notes": ["By Löwdin's projections, N's p orbital along the axis of Vzz holds 1.45 electrons, and the two across it 1.41 each on average. These counts move charge from anions to cations, so they compare only between sites with like neighbours, and to about 0.03 electron. In our tests an imbalance of under 0.2 electron followed the gradient poorly.", "At Ti1, Ti2, Sn and O, a coarser mesh of k-points may change the gradient by up to a quarter, or by 0.04 × 10²¹ V/m² where it is small.", "The remaining notes are on the crystal's structure and ground state.", "DFT often gives a metal weak moments that the real one lacks, so this one's may not be real."]}, "run_times": {"this_property": ["r²SCAN single point with electric field gradients, 2 runs (20 atoms, spin-polarised): 96 s (300 k-points) and 4.6 min (640 k-points) on 16 vCPUs.", "r²SCAN single point (20 atoms, 300 k-points, spin-polarised): 1.9 min on 16 vCPUs (AMD EPYC).", "Together these used 2.2 vCPU-hours."]}}